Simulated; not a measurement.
{"formula": "CoNi2Be3", "space_group": "Cmmm", "property": "optical response and colour of a metal", "method": {"name": "r²SCAN", "program": "dft", "known_error": "In our tests on 21 metals, its reflectance near 633 nm missed the measured one by 4 percentage points in the median, but by 19 to 28 in copper, TiN and AuAl₂, and in an earlier test by 38 in VN."}, "notes": ["The spectrum is that of independent particles, without local fields or spin–orbit coupling. The free electrons' damping isn't calculated, but taken as 0.1 eV. The transitions between bands are smeared by 0.1 eV, and their lifetimes, which would smooth peaks and dips, are left out.", "A reflectance is a flat surface's at normal incidence, and the colour is that of its mirror reflection in daylight. They and ε are means over polarisations. The film is free-standing and has that mean ε, and the sunlight is AM1.5G. The sphere is far smaller than the wavelength, and a value for a range is a mean over photon energy.", "The lowest plasmon is taken as the first energy at which ε₁ rises through zero with an ε₂ under 2, or under 5 if that zero is sharp. The strongest peak of energy loss can lie far higher. Over 8 eV ε₁ often grazes zero, so the plasmon can be many eV wide, and another zero could have counted. Its energy hasn't been tested against measurement."], "values": {"unscreened_plasma_energy_of_free_electrons_eV": 5.01, "least_unscreened_plasma_energy_over_polarisations_eV": 4.91, "polarisation_of_plasmon_and_onset": "none, as they are those of the mean ε", "lowest_plasmon_eV": 20.03, "interband_onset_eV": null, "reflectance_percent": {"450 nm": 56, "550 nm": 57, "633 nm": 57, "650 nm": 57}, "permittivity_at_633_nm": {"ε1": -2.3, "ε2": 21}, "interband_ε2": {"0.5 eV": 26, "0.75 eV": 28, "1 eV": 31, "1.25 eV": 30, "1.5 eV": 26, "2 eV": 21, "3 eV": 12, "5 eV": 5.4}, "plasmonic_quality_−ε1/ε2_at_633_nm": 0.11, "colour_CIELAB": {"L*": 80, "a*": 0, "b*": 1, "C*": 1}, "sunlight_absorbed_by_an_opaque_piece_percent": 39, "daylight_through_a_10_nm_film_percent": 23, "width_of_hyperbolic_range_eV": 0.0, "absorption_of_a_small_sphere_in_water_um2_per_um3": {"400 to 700 nm": 16, "700 to 1350 nm": 5.2}, "mean_interband_ε2_from_800_to_2500_nm": 29}, "structure": {"cell": {"a": 3.648, "b": 10.942, "c": 5.156}, "sites": [["Co", "4i", 0, 0.3348, 0], ["Ni", "2a", 0, 0, 0], ["Ni", "2d", 0, 0, 0.5], ["Ni", "4j", 0, 0.3343, 0.5], ["Be", "4l", 0, 0.5, 0.2442], ["Be", "8n", 0, 0.1687, 0.2421]], "relaxed_in": "r²SCAN", "starting_structure": "a guess, made by putting other elements into another crystal's structure, and relaxing or resizing it with learned potentials"}, "ground_state": {"method": "r²SCAN", "program": "dft", "energy_above_hull_meV_per_atom": 0, "magnetic_order": "none"}, "notes_on_the_results": {"notes": ["The free electrons' plasma energy is 5.01 eV (5.1 along a, 4.9 along b and 5.0 along c). The mean ε₁ first rises through zero at 4.44 eV, but with an ε₂ of 4.5 that is too damped to count as a plasmon. With such a loss a zero counts only if its width is under a fifth of its energy, and this one's width is 1.73 eV. The lowest zero that is sharp, or has little loss, is the plasmon at 20.03 eV.", "Up to 8 eV, the mean ε₂ of the transitions between bands has a local peak of 14 at 5.6 eV. It is already over 1 at 0.3 eV, the lowest energy that is looked at, so no onset is given. A clear window, in which it stays under 1 just above the plasmon, is looked for only where the plasmon lies under 5 eV.", "At 633 nm, by axis, ε is −3.2 + 20i along a, −4.4 + 20i along b and 0.61 + 24i along c. Depending on the polarisation, it reflects 57% along a, 58% along b and 56% along c, a contrast of 2 points.", "Between 0.5 and 5 eV, a small sphere of it in water absorbs with its most prominent peak at 4.18 eV, where its cross-section for each volume is 72 μm² per μm³ and ε is −1.5 + 5.2i for the polarisation that absorbs most. The sphere's plasmon needs ε₁ near −3.5 and a small ε₂.", "From 1.70 eV to 1.98 eV, ε₁ is negative for one polarisation and positive for another, and that is the widest of several such stretches. But to count as hyperbolic it has to be larger in size than ε₂ in both, and no such range is 0.05 eV wide. Within that stretch it comes nearest at 1.84 eV, where ε is −4.3 + 21i along a, −4.9 + 21i along b and 2.0 + 22i along c."]}, "run_times": {"this_property": ["r²SCAN single point with independent-particle optics (12 atoms, 560 k-points, 280-point k-mesh for the optics, 127 bands, k·p interpolation between the k-points): 1.8 min on 4 vCPUs (Intel Xeon)."]}}